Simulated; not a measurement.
{"formula": "ZrIr", "space_group": "Cmcm", "property": "Bader charges", "method": {"name": "r²SCAN, with Bader's analysis of the density", "program": "our DFT code", "known_error": "In our tests on over 100 crystals, our DFT code's and VASP's mean charges of an element differed by 0.01 e in the median, and by about 0.3 e at most, in perchlorates, where our DFT code's match a calculation with all the electrons."}, "notes": ["Sites are numbered by element in the order of the structure's list, and are given only where an element's atoms differ by 0.05 e or more.", "A Bader charge is not an oxidation state: in a salt it's usually smaller, and in an alloy it also counts how the atoms share the space.", "Our own script averages the atoms' charges, and gives any maximum of the density on a bond between two like atoms of a non-metal or metalloid to those atoms.", "Electrons between the atoms, as in an electride, count as an atom's unless the density has a maximum there.", "The values leave out spin–orbit coupling."], "values": {"mean_charges_e": {"Zr": 1.76, "Ir": -1.76}, "charges_of_unlike_sites_e": {"Ir1": -1.56, "Ir2": -1.96}, "mean_basin_volumes_Å3": {"Zr": 12.7, "Ir": 23.9}}, "structure": {"cell": {"a": 3.412, "b": 19.724, "c": 4.35}, "sites": [["Zr", "4c", 0, 0.0611, 0.25], ["Zr", "4c", 0, 0.8049, 0.25], ["Ir", "4c", 0, 0.4436, 0.25], ["Ir", "4c", 0, 0.6679, 0.25]], "relaxed_in": "r²SCAN", "starting_structure": "a calculated one from the Materials Project"}, "ground_state": {"method": "r²SCAN", "program": "our DFT code", "energy_above_hull_meV_per_atom": 0, "magnetic_order": "none"}, "run_times": {"this_property": ["Our DFT code, r²SCAN single point with Bader charges (8 atoms, 640 k-points): 16 s on 4 vCPUs (AMD EPYC)."]}}